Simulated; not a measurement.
{"material": "Cmcm HfSi₂(021) on Imma BaAg₂(011)", "family": "joints between two conductors", "design": {"substrate": "BaAg2", "film": "HfSi2", "fit": 1}, "method": "One abrupt interface between two stoichiometric slabs in vacuum, at 0 K, with the film strained to the substrate. Indices are on the axes of each space group's standard setting. Each crystal was relaxed beforehand in r²SCAN+rVV10 in VASP. The learned potential PET-MAD ranked its faces and endings, and with D3 chose the arrangement, and but for magnetic metals and some other magnets set the film's thinning and inner displacements and each slab's far face, which DFT holds as they are. r²SCAN+rVV10 in our DFT code (PAW, 480 eV, dipole correction) relaxed up to 6 Å on each side of the interface, and the same atoms of each slab alone, for up to three pairs of endings. The values are those of the pair with the highest work of separation less the cost of its two cuts, which is the potential's less what the bare slabs gain in DFT.", "check_against_measurements": {"summary": "The works were compared with published values for 30 pairs. The 6 pairs of solid elements, whose values rest on estimated surface energies, were 0.27 J/m² off (root mean square), but the 24 of a metal on a carbide, nitride or boride, mostly measured as liquid drops and then raised by 28% (the median by which the solid metals' calculated surface energies exceed their liquids' measured surface tensions), were 1.3 J/m² too high on average, and their differences hardly beat predicting none (1.15 against 1.26 J/m²). The work functions of 41 faces, nearly all of elements, were 0.31 eV off, and 0.11 eV too low on average. Works between other compounds, and the distance, are unchecked. About a fifth of the library was added after this comparison: most of its magnets, ordered alloys and semimetals, every crystal of over 24 atoms, and those with Pr, Nd or a noble gas.", "properties": {"work of separation": {"bar": "missed, with an error in a change of 1.18 J/m², against a bar of 0.45 and 1.44 for predicting no change", "least_change_taken_as_resolved": "1.45 J/m²"}, "contact potential": {"bar": "missed, with an error in a change of 0.41 eV, against a bar of 0.30 and 0.82 for predicting no change", "least_change_taken_as_resolved": "0.45 eV"}}}, "warnings": ["Nothing tests how far the two crystals would react in time, or whether this interface could be grown. Other faces, endings or oxygen contents can give very different values."], "caution": "Some of these results are doubtful; see the notes after them.", "substrate": {"formula": "BaAg2", "space_group": "Imma", "lattice_lengths_A": [4.95, 7.989, 8.359], "face": "(011)", "cells_in_the_ending": 1, "outer_planes_before_relaxing": "BaAg, Ag at 1.1 Å, Ag at 2.3 Å", "on_the_relaxed_bare_face": "each element's outermost atom lies at a depth of 0.0 Å for Ba and 0.4 Å for Ag", "bare_work_function_eV": 2.31}, "film": {"formula": "HfSi2", "space_group": "Cmcm", "lattice_lengths_A": [3.649, 14.542, 3.638], "face": "(021)", "cells_in_the_ending": 1, "outer_planes_before_relaxing": "Si, Si at 0.3 Å, Hf₂ at 1.2 Å, Si at 2.0 Å", "on_the_relaxed_bare_face": "each element's outermost atom lies at a depth of 0.0 Å for Si and 1.1 Å for Hf", "note": "The lattice lengths are the unstrained crystal's, and the bare levels the strained film's.", "bare_work_function_eV": 4.81}, "fit": "5 cells of HfSi₂(021) on 5 of BaAg₂(011), with [3-12] along [31-1], in 143.1 Å² and 180 atoms; the film is strained by +0.7% and −4.2% in the plane and +1.0% along its normal", "values": {"work_of_separation_J_per_m2": 1.52, "shortest_distance_across_A": 2.49, "contact_potential_eV": 2.51}, "standard_errors": {}, "definitions": {"work_of_separation_J_per_m2": "The energy to part the interface into two relaxed slabs, with the film still strained.", "shortest_distance_across_A": "The shortest distance between an atom of the substrate and one of the film.", "contact_potential_eV": "The film's work function less the substrate's, on the bare faces that join."}, "search": ["the learned potential PET-MAD, with D3's dispersion, relaxed 32 placings, and has a work of separation of 1.69 J/m² for this one", "BaAg₂ ends, before relaxing and in one cell of its face, in BaAg, Ag at 1.1 Å, Ag at 2.3 Å", "HfSi₂ ends, before relaxing and in one cell of its face, in Si, Si at 0.3 Å, Hf₂ at 1.2 Å, Si at 2.0 Å"], "other_endings": [], "bonding": "shortest distance across 2.49 Å (Si–Ag, the film's atom first); contacts within 1.17 times their covalent radii and 0.7 Å of both atoms' shortest: Si–Ag 12.6 per nm² at 2.49–2.89 Å, Hf–Ag 4.2 per nm² at 2.89–3.25 Å, Si–Ba 3.5 per nm² at 3.01–3.32 Å, Hf–Ba 1.4 per nm² at 3.70–3.79 Å", "structure": {"cell_A": [[-7.424, -5.781, 0.0], [9.899, -11.563, 0.0], [0.0, 0.0, 38.4]], "symbols": "Ba Ag Ag Ag Ag Ba Ba Ag Ag Ag Ag Ba Ba Ag Ag Ag Ag Ba Ba Ag Ag Ag Ag Ba Ba Ag Ag Ag Ag Ba Ba Ag Ag Ag Ag Ba Ba Ag Ag Ag Ag Ba Ba Ag Ag Ag Ag Ba Ba Ag Ag Ag Ag Ba Ba Ag Ag Ag Ag Ba Si Si Hf Hf Si Si Si Si Hf Hf Si Si Si Si Hf Hf Si Si Si Si Hf Hf Si Si Si Si Hf Hf Si Si Si Si Hf Hf Si Si Si Si Hf Hf Si Si Si Si Hf Hf Si Si Si Si Hf Hf Si Si Si Si Hf Hf Si Si Si Si Hf Hf Si Si Si Si Hf Hf Si Si Si Si Hf Hf Si Si Si Si Hf Hf Si Si Si Si Hf Hf Si Si Si Si Hf Hf Si Si Si Si Hf Hf Si Si Si Si Hf Hf Si Si Si Si Hf Hf Si Si Si Si Hf Hf Si Si", "substrate_atoms": 60, "positions_from_the_learned_potential_A": [[0.0, -9.38, 7.48], [0.0, -5.89, 7.91], [2.48, -7.0, 8.53], [2.48, -9.53, 9.84], [0.0, -10.58, 10.82], [-0.0, -7.14, 10.94], [2.46, -9.71, 13.61], [2.4, -6.38, 13.13], [-0.18, -7.29, 14.76], [0.04, -8.66, 17.41], [2.65, -9.81, 17.34], [2.61, -6.51, 16.36], [-2.47, -3.6, 7.48], [7.43, -11.67, 7.91], [0.0, -1.22, 8.53], [0.0, -3.75, 9.84], [-2.47, -4.8, 10.82], [7.42, -12.92, 10.94], [-0.14, -4.03, 13.69], [0.02, -0.59, 13.16], [7.51, -13.12, 14.35], [-2.08, -2.91, 16.81], [-0.35, -5.14, 17.19], [0.23, -0.31, 16.56], [4.95, -9.38, 7.48], [4.95, -5.89, 7.91], [0.0, -12.78, 8.53], [7.43, -9.53, 9.84], [4.95, -10.58, 10.82], [4.95, -7.14, 10.94], [7.45, -9.76, 13.57], [0.05, -12.18, 13.09], [4.99, -7.33, 14.21], [5.08, -8.8, 16.52], [7.47, -9.8, 17.43], [0.24, -12.29, 16.31], [2.48, -3.6, 7.48], [-4.95, -5.89, 7.91], [-2.47, -7.0, 8.53], [-2.47, -9.53, 9.84], [2.48, -4.8, 10.82], [-4.95, -7.14, 10.94], [-2.48, -9.76, 13.5], [-2.53, -6.44, 13.24], [-5.08, -7.59, 14.29], [1.77, -3.31, 16.67], [-2.3, -10.22, 17.0], [-3.08, -6.9, 16.73], [2.48, -15.16, 7.48], [2.48, -11.67, 7.91], [4.95, -12.78, 8.53], [4.95, -15.31, 9.84], [2.48, -16.36, 10.82], [2.47, -12.92, 10.94], [-4.83, -3.99, 13.65], [4.97, -12.21, 13.07], [2.6, -13.34, 14.34], [2.64, -14.35, 17.09], [-4.65, -3.75, 17.26], [5.03, -12.03, 16.26], [-1.59, -7.68, 30.92], [-0.6, -4.22, 30.48], [-0.35, -9.85, 29.82], [0.6, -6.66, 29.62], [1.34, -4.11, 28.95], [-1.65, -7.87, 28.58], [-1.05, -5.77, 27.67], [-0.62, -10.82, 27.25], [0.11, -8.31, 26.59], [1.08, -5.06, 26.3], [-2.15, -9.46, 25.63], [-1.2, -6.37, 25.3], [-0.61, -4.3, 24.36], [-0.16, -9.29, 24.03], [0.58, -6.76, 23.36], [-2.43, -10.46, 23.08], [-1.69, -7.93, 22.43], [-0.75, -4.87, 21.97], [-0.67, -10.86, 21.17], [0.33, -7.73, 20.8], [1.08, -5.17, 20.04], [-1.95, -8.91, 19.94], [-1.09, -6.52, 19.21], [-0.17, -2.96, 18.62], [-5.06, -6.52, 30.92], [5.84, -14.62, 30.48], [-3.82, -8.7, 29.82], [-2.86, -5.5, 29.62], [-2.13, -2.95, 28.95], [-5.12, -6.71, 28.58], [-4.51, -4.62, 27.67], [-4.08, -9.66, 27.25], [-3.35, -7.15, 26.59], [-2.38, -3.9, 26.3], [1.81, -2.52, 25.63], [-4.67, -5.22, 25.3], [5.83, -14.71, 24.36], [-3.63, -8.13, 24.02], [-2.89, -5.61, 23.34], [1.53, -3.52, 23.06], [-5.14, -6.78, 22.39], [-4.21, -3.72, 21.97], [3.31, -3.96, 21.08], [-3.14, -6.57, 20.7], [-2.4, -4.05, 20.0], [-5.42, -7.78, 19.88], [-4.73, -5.33, 19.18], [6.25, -13.44, 18.75], [1.87, -8.83, 30.92], [2.87, -5.37, 30.48], [3.11, -11.01, 29.82], [4.07, -7.82, 29.62], [-2.62, -11.05, 28.95], [1.81, -9.02, 28.58], [2.42, -6.93, 27.67], [2.85, -11.98, 27.25], [3.58, -9.46, 26.59], [4.55, -6.21, 26.3], [1.32, -10.61, 25.63], [2.26, -7.53, 25.3], [2.86, -5.46, 24.36], [3.31, -10.45, 24.02], [4.04, -7.92, 23.35], [1.05, -11.63, 23.07], [1.79, -9.1, 22.45], [2.71, -6.03, 21.99], [2.82, -12.06, 21.04], [3.77, -8.89, 20.71], [4.49, -6.33, 20.03], [1.47, -10.09, 19.95], [2.2, -7.66, 19.24], [3.25, -4.09, 18.67], [5.34, -9.99, 30.92], [-1.09, -12.31, 30.48], [6.58, -12.16, 29.82], [7.53, -8.97, 29.62], [0.84, -12.2, 28.95], [5.28, -10.18, 28.58], [5.88, -8.09, 27.67], [6.31, -13.13, 27.25], [7.04, -10.62, 26.59], [0.59, -13.15, 26.3], [4.78, -11.77, 25.63], [5.73, -8.69, 25.3], [-1.1, -12.4, 24.36], [6.77, -11.6, 24.01], [7.5, -9.08, 23.34], [4.51, -12.77, 23.06], [5.24, -10.26, 22.38], [6.15, -7.19, 21.99], [6.29, -13.19, 21.09], [7.24, -10.03, 20.72], [0.53, -13.26, 20.06], [4.98, -11.22, 19.86], [5.67, -8.72, 19.07], [-0.74, -11.04, 18.85], [8.8, -11.15, 30.92], [2.37, -13.47, 30.48], [0.14, -1.76, 29.82], [3.57, -15.91, 29.62], [4.31, -13.36, 28.95], [8.74, -11.33, 28.58], [1.92, -15.02, 27.67], [-0.12, -2.73, 27.25], [-6.82, -5.99, 26.59], [4.05, -14.31, 26.3], [-1.65, -1.36, 25.63], [1.77, -15.62, 25.3], [2.36, -13.55, 24.36], [0.34, -1.19, 24.0], [3.55, -16.01, 23.33], [-1.92, -2.37, 23.05], [8.7, -11.4, 22.39], [2.21, -14.12, 21.99], [-0.17, -2.81, 21.04], [-6.61, -5.43, 20.73], [4.02, -14.42, 20.05], [8.43, -12.38, 19.86], [1.78, -15.69, 19.22], [2.73, -12.21, 18.64]], "relaxed_positions_A": [[0.0, -9.38, 7.48], [0.0, -5.89, 7.91], [2.48, -7.0, 8.53], [2.48, -9.53, 9.84], [0.0, -10.58, 10.82], [-0.0, -7.14, 10.94], [2.47, -9.71, 13.59], [2.41, -6.37, 13.13], [-0.21, -7.27, 14.8], [0.05, -8.66, 17.43], [2.7, -9.78, 17.38], [2.61, -6.5, 16.36], [-2.47, -3.6, 7.48], [7.43, -11.67, 7.91], [0.0, -1.22, 8.53], [0.0, -3.75, 9.84], [-2.47, -4.8, 10.82], [7.42, -12.92, 10.94], [-0.13, -4.02, 13.7], [0.02, -0.56, 13.18], [7.51, -13.1, 14.35], [-2.07, -2.95, 16.78], [-0.37, -5.17, 17.2], [0.26, -0.28, 16.59], [4.95, -9.38, 7.48], [4.95, -5.89, 7.91], [0.0, -12.78, 8.53], [7.43, -9.53, 9.84], [4.95, -10.58, 10.82], [4.95, -7.14, 10.94], [7.45, -9.75, 13.54], [0.05, -12.17, 13.07], [4.99, -7.33, 14.18], [5.09, -8.8, 16.48], [7.49, -9.73, 17.34], [0.22, -12.25, 16.25], [2.48, -3.6, 7.48], [-4.95, -5.89, 7.91], [-2.47, -7.0, 8.53], [-2.47, -9.53, 9.84], [2.48, -4.8, 10.82], [-4.95, -7.14, 10.94], [-2.47, -9.75, 13.52], [-2.53, -6.42, 13.25], [-5.09, -7.58, 14.28], [1.71, -3.3, 16.71], [-2.31, -10.17, 17.01], [-3.1, -6.92, 16.73], [2.48, -15.16, 7.48], [2.48, -11.67, 7.91], [4.95, -12.78, 8.53], [4.95, -15.31, 9.84], [2.48, -16.36, 10.82], [2.47, -12.92, 10.94], [-4.84, -3.98, 13.64], [4.97, -12.19, 13.09], [2.6, -13.32, 14.33], [2.65, -14.32, 17.11], [-4.64, -3.76, 17.26], [5.03, -12.02, 16.3], [-1.59, -7.68, 30.97], [-0.6, -4.22, 30.53], [-0.35, -9.86, 29.87], [0.6, -6.66, 29.67], [1.34, -4.12, 29.0], [-1.65, -7.87, 28.63], [-1.05, -5.78, 27.72], [-0.62, -10.83, 27.3], [0.11, -8.31, 26.64], [1.08, -5.06, 26.35], [-2.15, -9.46, 25.68], [-1.2, -6.38, 25.34], [-0.61, -4.31, 24.41], [-0.17, -9.28, 24.05], [0.58, -6.75, 23.4], [-2.44, -10.47, 23.1], [-1.68, -7.93, 22.45], [-0.77, -4.89, 22.0], [-0.66, -10.88, 21.18], [0.33, -7.71, 20.79], [1.07, -5.16, 20.04], [-1.95, -8.92, 19.97], [-1.12, -6.52, 19.21], [-0.19, -2.98, 18.64], [-5.06, -6.53, 30.97], [5.84, -14.63, 30.53], [-3.82, -8.7, 29.87], [-2.86, -5.51, 29.67], [-2.13, -2.96, 29.0], [-5.12, -6.71, 28.63], [-4.51, -4.62, 27.72], [-4.08, -9.67, 27.3], [-3.35, -7.16, 26.64], [-2.38, -3.9, 26.35], [1.81, -2.52, 25.68], [-4.67, -5.22, 25.34], [5.83, -14.71, 24.41], [-3.64, -8.12, 24.05], [-2.89, -5.6, 23.39], [1.53, -3.53, 23.08], [-5.14, -6.78, 22.42], [-4.23, -3.74, 22.0], [3.31, -3.97, 21.1], [-3.15, -6.56, 20.7], [-2.42, -4.03, 20.02], [-5.43, -7.78, 19.92], [-4.71, -5.34, 19.19], [6.26, -13.44, 18.75], [1.87, -8.84, 30.97], [2.87, -5.38, 30.53], [3.11, -11.01, 29.87], [4.07, -7.82, 29.67], [-2.62, -11.05, 29.0], [1.81, -9.03, 28.63], [2.42, -6.93, 27.72], [2.85, -11.98, 27.3], [3.58, -9.47, 26.64], [4.55, -6.22, 26.35], [1.32, -10.62, 25.68], [2.26, -7.53, 25.34], [2.86, -5.46, 24.41], [3.31, -10.44, 24.04], [4.04, -7.91, 23.39], [1.04, -11.64, 23.1], [1.79, -9.1, 22.46], [2.7, -6.03, 22.01], [2.82, -12.06, 21.08], [3.78, -8.87, 20.73], [4.5, -6.32, 20.04], [1.47, -10.07, 19.98], [2.23, -7.64, 19.26], [3.24, -4.09, 18.68], [5.34, -10.0, 30.97], [-1.09, -12.32, 30.53], [6.58, -12.17, 29.87], [7.53, -8.98, 29.67], [0.84, -12.21, 29.0], [5.28, -10.18, 28.63], [5.88, -8.09, 27.72], [6.31, -13.14, 27.3], [7.04, -10.62, 26.64], [0.59, -13.15, 26.35], [4.78, -11.77, 25.68], [5.73, -8.69, 25.34], [-1.1, -12.4, 24.41], [6.77, -11.6, 24.04], [7.51, -9.07, 23.38], [4.5, -12.78, 23.08], [5.25, -10.25, 22.42], [6.15, -7.19, 22.02], [6.27, -13.22, 21.11], [7.24, -10.01, 20.73], [0.53, -13.25, 20.07], [4.98, -11.22, 19.91], [5.67, -8.74, 19.09], [-0.75, -11.05, 18.84], [8.8, -11.15, 30.97], [2.37, -13.47, 30.53], [0.14, -1.76, 29.87], [3.57, -15.91, 29.67], [4.31, -13.37, 29.0], [8.74, -11.34, 28.63], [1.92, -15.03, 27.72], [-0.12, -2.73, 27.3], [-6.82, -6.0, 26.64], [4.05, -14.31, 26.35], [-1.65, -1.37, 25.68], [1.77, -15.63, 25.34], [2.36, -13.56, 24.41], [0.33, -1.19, 24.04], [3.55, -16.01, 23.38], [-1.93, -2.38, 23.07], [8.71, -11.4, 22.42], [2.21, -14.13, 22.01], [-0.17, -2.83, 21.07], [-6.61, -5.41, 20.71], [4.01, -14.42, 20.03], [8.42, -12.39, 19.92], [1.75, -15.7, 19.22], [2.71, -12.21, 18.66]], "largest_force_eV_per_A": 0.015}, "notes_on_the_results": {"warnings": ["The joined cell has rearranged, moving an atom of Ag in BaAg₂ by 2.2 Å, and another search could end elsewhere."]}, "run_times": ["structure search with the learned potential PET-MAD and D3 (180 atoms): 449 s on 16 vCPUs (AMD EPYC).", "r²SCAN+rVV10 relaxation of a slab in our DFT code, 2 runs (120 to 180 atoms): 176 to 668 s each on 16 vCPUs (AMD EPYC).", "r²SCAN+rVV10 single point of a slab in our DFT code, 2 runs (120 to 180 atoms): 103 to 391 s each on 16 vCPUs (AMD EPYC).", "r²SCAN+rVV10 relaxation of a slab in our DFT code (60 atoms): 100 s on 16 vCPUs (AMD EPYC).", "r²SCAN+rVV10 single point of a slab in our DFT code (60 atoms): 154 s on 16 vCPUs (AMD EPYC)."]}